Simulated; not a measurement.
{"formula": "La2Pt6CuB", "space_group": "R-3m", "property": "orbital make-up of the electronic states", "method": {"name": "r²SCAN, with Löwdin's projections of the states", "program": "our DFT code", "known_error": "In our tests on 61 crystals, our DFT code and VASP agreed within 0.05 eV on a centre and 1 point on a share nine times in ten, but another choice of orbitals often changes a share by 10 to 60% of itself, and typically moves a centre by 0.1 eV, or by 0.3 for an early metal's d and 0.7 for a metal's p."}, "notes": ["Our DFT code projects the states on free atoms' orbitals, made orthogonal by Löwdin's method, and our own script averages over energy, so counts and shares are approximate.", "A shell's centre is the mean energy of the middle 80% of its filled states, over all its element's atoms, and its marks are the means around their 10% and 90% points. Its count includes its share of the bonds, so a formally empty shell has one too.", "Energies are from the Fermi level, and states are counted down to −12 eV, or −17 for La 5d and B 2p. A shell may have gaps between its marks, so its centre is a mean and needn't be a level. Weight in a distant band can pull a mark far out, and the centre too.", "Densities of states are of both spins, and are converged to about 5%, except beside narrow peaks and in dips. Those at the Fermi level are averaged over about 0.1 eV, so beside a steep edge they take in its tail.", "The rest of the states lies in shells that aren't named, such as most elements' outer s, or in no orbital, as between the atoms. Most metals' empty p shells aren't projected on, so their neighbours' counts and shares take in part of that weight.", "The d shell of La is wide enough to take in part of the neighbours' states, so its weight in the filled states and at the Fermi level can be too high.", "The f shell of La is empty in the free atom, so its count is mixed in from other states, and its weight in the filled states and at the Fermi level depends much on the projection.", "These states are calculated without spin–orbit coupling, which would split Pt 5d."], "values": {"filled_shells": {"La 5d": {"electrons_per_atom": 2.0, "centre_eV": -3.18, "lower_mark_eV": -5.5, "upper_mark_eV": -0.8}, "La 4f": {"electrons_per_atom": 0.2, "centre_eV": -2.47, "lower_mark_eV": -4.5, "upper_mark_eV": -0.7}, "Pt 5d": {"electrons_per_atom": 8.9, "centre_eV": -3.23, "lower_mark_eV": -5.4, "upper_mark_eV": -1.4}, "Cu 3d": {"electrons_per_atom": 9.7, "centre_eV": -2.5, "lower_mark_eV": -4.0, "upper_mark_eV": -1.2}, "B 2p": {"electrons_per_atom": 2.6, "centre_eV": -5.14, "lower_mark_eV": -7.3, "upper_mark_eV": -0.8}}, "states_at_the_fermi_level_per_eV_per_atom": 0.32, "mean_states_per_eV_per_atom_in_ranges_from_the_fermi_level": {"−1.5 to 0 eV": 0.56, "−0.3 to 0 eV": 0.41, "0 to 0.3 eV": 0.26, "0 to 1.5 eV": 0.31}, "shares_at_the_fermi_level_percent": {"Pt 5d": 40, "La 5d": 17, "B 2p": 10, "Cu 3d": 3, "La 4f": 2, "the rest": 28}, "states_at_the_fermi_level_per_eV_per_atom_of_its_element": {"La 5d": 0.27, "La 4f": 0.038, "Pt 5d": 0.22, "Cu 3d": 0.097, "B 2p": 0.32}}, "structure": {"cell": {"a": 5.636, "c": 19.935}, "sites": [["La", "6c", 0, 0, 0.2878], ["Pt", "18h", 0.1614, 0.8386, 0.1024], ["Cu", "3a", 0, 0, 0], ["B", "3b", 0, 0, 0.5]], "relaxed_in": "r²SCAN", "starting_structure": "a calculated one from the Alexandria database"}, "ground_state": {"method": "r²SCAN", "program": "our DFT code", "energy_above_hull_meV_per_atom": 34, "magnetic_order": "none"}, "notes_on_the_results": {"notes": ["Within 1.5 eV of the Fermi level the density of states, per eV and atom and averaged over about 0.1 eV, is highest (1.59) at the lower end of that range. Within 1.5 eV of the Fermi level it is lowest (0.16) at +0.80 eV."]}, "run_times": {"this_property": ["Our DFT code, r²SCAN single point with density of states (10 atoms, 8×8×8 k-mesh, 14×14×14 k-mesh for the density of states): 43 s on 16 vCPUs (AMD EPYC)."]}}